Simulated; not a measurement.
{"formula": "Rb2CrI2Cl2", "space_group": "Cmce", "property": "Bader charges", "method": {"name": "r²SCAN+U+rVV10 (U = 1 eV on Cr), with Bader's analysis of the density", "program": "our DFT code", "known_error": "In our tests on over 100 crystals, our DFT code's and VASP's mean charges of an element differed by 0.01 e in the median, and by about 0.3 e at most, in perchlorates, where our DFT code's match a calculation with all the electrons."}, "notes": ["A Bader charge is not an oxidation state: in a salt it's usually smaller, and in an alloy it also counts how the atoms share the space.", "Our own script averages the atoms' charges, and gives any maximum of the density on a bond between two like atoms of a non-metal or metalloid to those atoms.", "The values leave out spin–orbit coupling.", "The remaining notes are on the crystal's structure and ground state.", "In our tests on five chlorides and bromides, the gap in r²SCAN with a U was up to 1.5 eV too narrow.", "r²SCAN+U+rVV10 can choose the wrong magnetic order, or give one to a crystal that really has none."], "caution": "The crystal's structure or ground state is in some doubt; see the notes after the results.", "values": {"mean_charges_e": {"Rb": 0.84, "Cr": 1.28, "I": -0.7, "Cl": -0.78}, "mean_basin_volumes_Å3": {"Rb": 27.7, "Cr": 12.5, "I": 54.2, "Cl": 28.5}}, "structure": {"cell": {"a": 17.417, "b": 7.324, "c": 7.324}, "sites": [["Rb", "8d", 0.3733, 0, 0], ["Cr", "4a", 0, 0, 0], ["I", "8d", 0.162, 0, 0], ["Cl", "8f", 0, 0.2311, 0.2311]], "relaxed_in": "r²SCAN+U+rVV10 (U = 1 eV on Cr)", "starting_structure": "a calculated one from the Materials Project"}, "ground_state": {"method": "r²SCAN+U+rVV10", "program": "our DFT code", "energy_above_hull_meV_per_atom": 0, "magnetic_order": "ferromagnetic", "kind_of_order_is_decided_in_this_method": false}, "notes_on_the_results": {"notes": ["The remaining notes are on the crystal's structure and ground state.", "Learned potentials relaxed some other structures of this formula and put them higher, and DFT didn't calculate them, so one may still be lower.", "The magnetic order is undecided, since the lowest states are too close to rank with confidence.", "The gap depends on the order: in r²SCAN+U+rVV10 and on the same k-points, another state, with opposed spins and no net moment, has a gap that is 0.09 eV wider."]}, "run_times": {"this_property": ["Our DFT code, r²SCAN+U+rVV10 single point with Bader charges (14 atoms, 96 k-points, spin-polarised): 40 s on 16 vCPUs (Intel Xeon)."]}}